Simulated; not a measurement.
{"step": "C• + H₂ → C–H + H", "site": "a dangling bond on C, backed by three Si", "place": "0.8 Å into the 4H-SiC from interface 2, the C face, (000-1), of 4H-SiC under SiO₂", "stack": "SiO₂ on the polar faces of 4H-SiC (model 2)", "series": ["the step X• + H₂ → X–H + H (X is the site's own atom), at the dangling bonds in a stack of SiO₂ on the polar faces of 4H-SiC (model 2)"], "model": "The clean cell has 280 atoms and is 11.1 × 11.1 Å in the plane. It repeats 15 Å of 4H-SiC and 11 Å of amorphous SiO₂, with no vacuum. In the plane the 4H-SiC has r²SCAN's lattice constant (a = 3.078 Å). The film is one small, fully bonded network of about 2.3 g/cm³, which stands in for the glass. Interface 1 has 11 Si–O bonds to the film, with one C adatom on three Si. Interface 2 has six C–Si and three C–O bonds to the film. The cell is one of 48 networks that were annealed by switching bonds under a model of springs, with eight H atoms on chosen sorts of site. The learned potential PET-MAD relaxed the lowest, and r²SCAN chose among eight for a low energy, a clean gap, a small field in the channel and a usual density. The cell was aged until 47 anneals and pushes with PET-MAD proposed nothing that r²SCAN put 0.01 eV lower. r²SCAN then relaxed its atoms and its period. A real interface has many local structures, and this is only one. The disorder of so small a cell leaves a built-in field of about 0.6 V/nm in the film, in HSE06, which shifts its levels with depth.", "method": "Plane-wave PAW DFT in our DFT code, with waves that fade out about a cutoff of 510 eV and end at 561, the one k-point (¼, ¼, ¼) and 0.01 eV of Gaussian smearing. A model of springs sketched routes for this step, with its possible partners and the sides from which they meet. PET-MAD and another learned potential followed those, and proposed 3 routes. The meta-GGA r²SCAN took a single point at each one's top, and relaxed the ends of each, with all atoms free in a fixed lattice. It ran a climbing-image nudged elastic band of five inner images on 2 of them, and the one with about the lowest top is given, with a preference for the named bonds and for low ends. The screened hybrid HSE06 then relaxed that route's ends and band again. The values in the double range-separated hybrid HISS and the long-range corrected hybrid LC-ωPBE are single points on HSE06's structures. The values in r²SCAN+rVV10 and the GGA RPBE are single points on r²SCAN's structures. The periodic images of each stage's fitted dipole are removed by this study's own model of layered dielectrics. Every functional's start, top and end were solved with a search for lower electronic states. This is one step at one site of one model, and another mechanism can be lower. The energies have no vibrations, tunnelling or temperature.", "known_errors": "Against 10 measured activation energies of H₂'s reaction with dangling bonds and of the H's loss, with zero-point terms, HSE06 was 0.35 eV off on average (16% of their size). That missed our marks, but beat predicting no change between like cases. The others' mean misses were: HISS 0.36 eV (17%), r²SCAN 0.39 eV (18%). At the Si and Ge of a channel, its barriers counted from H₂ in the gas were on average 0.33 eV too low (21%), and its energies to free an H atom 0.48 eV too high (18%). Some of the measured barriers count from H₂ dissolved in the oxide, which could move that first error by 0.1 eV (6%) either way. Those are all in Si, SiGe, SiC or SiO₂, and no other material's, passivant's or step's energy was checked. In 162 cases drawn at random, a wider search from another seed found a top over 0.1 eV lower in r²SCAN for 11, by up to 1.05 eV (65% of its barrier). In 124 cases, VASP's r²SCAN barrier on the same structures differed by 0.01 eV on average (0.9%). A site alone was relaxed once from the clean stack's structure, with no search for lower forms. ", "conventions": "The reaction energy is the end's less the start's. Each is this route's own local minimum, with the reactants or the products side by side, and their lowest form can lie well under it. Atoms keep their numbers in the clean stack, but for added ones and the site's own H, which follow those, and z runs across the layers. Each near atom is given in one periodic image, so a bond may cross the cell's edge. An IAO charge is an atom's charge in our DFT code's intrinsic atomic orbitals.", "bonds_in_HSE06": {"broken": ["H281–H282"], "formed": ["C2–H281"]}, "barrier_eV": {"HSE06": 0.94, "HISS": 0.96, "LC-ωPBE": 0.99, "r²SCAN": 0.81, "r²SCAN+rVV10": 0.79, "RPBE": 0.99}, "reverse_barrier_eV": {"HSE06": 0.76, "HISS": 0.82, "LC-ωPBE": 0.93, "r²SCAN": 0.61, "r²SCAN+rVV10": 0.62, "RPBE": 0.75}, "reaction_energy_eV": {"HSE06": 0.17, "HISS": 0.14, "LC-ωPBE": 0.06, "r²SCAN": 0.2, "r²SCAN+rVV10": 0.17, "RPBE": 0.24}, "eV over the neutral dangling bond alone and H₂ in the gas": {"start": {"HSE06": -0.01, "HISS": -0.01, "LC-ωPBE": 0.01, "r²SCAN": 0.08, "r²SCAN+rVV10": -0.01, "RPBE": 0.31}, "top": {"HSE06": 0.93, "HISS": 0.94, "LC-ωPBE": 1.0, "r²SCAN": 0.89, "r²SCAN+rVV10": 0.78, "RPBE": 1.3}, "end": {"HSE06": 0.17, "HISS": 0.12, "LC-ωPBE": 0.07, "r²SCAN": 0.28, "r²SCAN+rVV10": 0.16, "RPBE": 0.55}}, "eV over the neutral passivated site alone and a free H atom": {"start": {"HSE06": -0.17, "HISS": -0.14, "LC-ωPBE": -0.05, "r²SCAN": -0.27, "r²SCAN+rVV10": -0.32, "RPBE": -0.16}, "top": {"HSE06": 0.77, "HISS": 0.82, "LC-ωPBE": 0.94, "r²SCAN": 0.54, "r²SCAN+rVV10": 0.48, "RPBE": 0.83}, "end": {"HSE06": 0.0, "HISS": 0.0, "LC-ωPBE": 0.01, "r²SCAN": -0.07, "r²SCAN+rVV10": -0.15, "RPBE": 0.08}}, "reaction_energy_between_the_separated_parts_eV": {"HSE06": 0.16, "HISS": 0.12, "LC-ωPBE": 0.06, "r²SCAN": 0.35, "r²SCAN+rVV10": 0.31, "RPBE": 0.47}, "agreement_of_the_functionals": {"spread_of_the_barrier": "0.20 eV, or 21% of HSE06's barrier", "all_give_the_reaction_energy_one_sign": true}, "paths": {"HSE06": {"distance_along_it_angstrom": [0.0, 2.65, 5.24, 8.2, 9.83, 11.58, 13.45], "uncorrected_energy_eV": [0.0, 0.06, 0.22, 0.94, 0.3, 0.22, 0.17], "lengths_angstrom": {"C2–H281": [6.83, 4.95, 3.68, 1.43, 1.09, 1.09, 1.09], "H281–H282": [0.74, 0.74, 0.74, 0.86, 2.7, 4.05, 5.34]}}, "r²SCAN": {"distance_along_it_angstrom": [0.0, 1.93, 3.77, 5.11, 6.53, 8.03, 9.59], "uncorrected_energy_eV": [0.0, 0.53, 0.81, 0.33, 0.24, 0.22, 0.2], "lengths_angstrom": {"C2–H281": [4.15, 2.84, 1.4, 1.1, 1.1, 1.1, 1.09], "H281–H282": [0.74, 0.73, 0.88, 2.41, 3.6, 4.73, 5.69]}}}, "hydrogen's_vibrations_in_r²SCAN": {"moving_atoms_with_all_others_held": ["H281", "H282"], "harmonic_modes_per_cm": {"start": [108, 140, 166, 280, 465, 4453], "top": ["533i", 599, 651, 1040, 1047, 1846], "end": [92, 154, 186, 964, 969, 2943], "H₂ in the gas": [4437]}, "zero_point_energy_to_add_eV": {"barrier": {"H": -0.027, "D": -0.019}, "top_over_H₂_in_the_gas": {"H": 0.05, "D": 0.03}, "reverse_barrier": {"H": -0.008, "D": -0.006}, "reaction_energy": {"H": -0.019, "D": -0.013}}}, "rates": {"about": "Estimates as (kT/h) exp(−barrier/kT), with any zero-point term above, and with no entropy or tunnelling. They are for atoms that already lie as at that end, so the supply of a reactant isn't in them. A barrier under 0.15 eV has none, nor has a path with no top between its ends, or an end that is held or that lies over a dip. The isotope ratio is from the harmonic partition functions of the modes above. An error of 0.1 eV is a factor of 18 at 125 °C, and of 6 at 400 °C.", "forward at 125 °C": {"log10_per_second": {"HSE06": 1.4, "HISS": 1.1, "LC-ωPBE": 0.7, "r²SCAN": 3.0, "r²SCAN+rVV10": 3.3, "RPBE": 0.7}, "spread_in_decades": 2.6, "rate_over_that_with_D_for_every_moving_H": 3.0}, "forward at 400 °C": {"log10_per_second": {"HSE06": 6.3, "HISS": 6.2, "LC-ωPBE": 5.9, "r²SCAN": 7.3, "r²SCAN+rVV10": 7.4, "RPBE": 5.9}, "spread_in_decades": 1.5, "rate_over_that_with_D_for_every_moving_H": 2.4}, "reverse at 125 °C": {"log10_per_second": {"HSE06": 3.4, "HISS": 2.6, "LC-ωPBE": 1.2, "r²SCAN": 5.3, "r²SCAN+rVV10": 5.2, "RPBE": 3.5}, "spread_in_decades": 4.1, "rate_over_that_with_D_for_every_moving_H": 2.0}, "reverse at 400 °C": {"log10_per_second": {"HSE06": 7.5, "HISS": 7.1, "LC-ωPBE": 6.2, "r²SCAN": 8.6, "r²SCAN+rVV10": 8.6, "RPBE": 7.6}, "spread_in_decades": 2.4, "rate_over_that_with_D_for_every_moving_H": 1.8}}, "electrons_in_HSE06": {"gap of 4H-SiC, eV": 3.13, "start": {"iao_charges": {"H281": 0.0, "H282": 0.0, "C2": -0.84}, "hirshfeld_spins": {"C2": 0.59}, "localised orbitals over the valence edge of 4H-SiC": [{"eV": 2.04, "spin": "down", "filling": 0.0, "largest_shares": {"C2": 0.53}}]}, "top": {"iao_charges": {"H281": 0.04, "H282": 0.06, "C2": -0.92}, "hirshfeld_spins": {"C2": 0.36, "H282": 0.26, "H281": 0.07}, "localised orbitals over the valence edge of 4H-SiC": [{"eV": 0.17, "spin": "up", "filling": 1.0, "largest_shares": {"C2": 0.3, "H282": 0.23, "H281": 0.08}}, {"eV": 2.7, "spin": "down", "filling": 0.0, "largest_shares": {"C2": 0.3, "H282": 0.26, "H281": 0.09}}]}, "end": {"iao_charges": {"H281": 0.21, "H282": 0.01, "C2": -1.0}, "hirshfeld_spins": {"H282": 0.9}, "localised orbitals over the valence edge of 4H-SiC": [{"eV": -1.76, "spin": "up", "filling": 1.0, "largest_shares": {"H282": 0.32}}]}}, "ends_in_HSE06": {"start": [{"atom": "H281", "bonds_angstrom": {"H282": 0.744}}, {"atom": "H282", "bonds_angstrom": {"H281": 0.744}}, {"atom": "C2", "bonds_angstrom": {"Si16": 1.842, "Si18": 1.843, "Si28": 1.845}, "bond_angles_degrees": [114.6, 115.1, 115.6]}], "end": [{"atom": "H281", "bonds_angstrom": {"C2": 1.094}}, {"atom": "H282", "bonds_angstrom": {}}, {"atom": "C2", "bonds_angstrom": {"H281": 1.094, "Si18": 1.866, "Si16": 1.866, "Si28": 1.872}, "bond_angles_degrees": [107.5, 107.7, 107.8, 110.7, 111.0, 111.8]}]}, "near_atoms_in_HSE06_angstrom": {"start": {"H282": [-2.76, -0.9, -3.1], "H281": [-2.91, -0.76, -3.82], "O250": [-1.99, -0.57, -0.17], "O279": [0.17, 2.04, -0.13], "C2": [-0.14, 0.05, 2.37], "O274": [1.64, -1.44, -0.26], "Si210": [1.71, 2.28, 0.3], "Si198": [-2.97, 0.63, 0.31], "Si200": [-1.11, 2.87, 0.37], "Si18": [1.58, 0.57, 2.79], "Si16": [-0.56, -1.7, 2.75], "Si28": [-1.45, 1.28, 2.82], "C4": [2.85, -0.64, 2.12], "C1": [0.75, -2.89, 2.09], "C5": [1.95, 2.29, 2.14], "C9": [-2.26, -2.19, 2.08], "C3": [-1.03, 3.0, 2.19], "C10": [-3.12, 0.75, 2.15], "C33": [1.57, 0.55, 4.68], "C31": [-0.57, -1.69, 4.66], "O248": [-1.23, 1.81, -4.53], "C43": [-1.43, 1.29, 4.7], "Si47": [-0.14, 0.05, 5.29], "O258": [-1.63, -3.48, -4.94], "O268": [-5.02, 1.54, -4.48]}, "top, those over 0.1 Å from the start": {"H282": [0.0, 0.0, 0.0], "H281": [-0.06, 0.02, 0.86], "O250": [-2.13, -0.62, -0.24], "O279": [0.23, 2.25, -0.22], "O274": [1.71, -1.52, -0.29]}, "end, those over 0.1 Å from the start": {"H282": [-2.74, -0.86, -3.43], "H281": [-0.13, 0.08, 1.13], "C2": [-0.13, 0.05, 2.23]}}, "other_routes_in_r²SCAN": ["Its top lies 0.00 eV over the given one's."], "run_times": ["r²SCAN relaxation in our DFT code (280 atoms): 42 s on 16 vCPUs (AMD EPYC).", "r²SCAN single point with a search for lower states in our DFT code, 5 runs (279 to 281 atoms): 101 to 313 s each on 16 vCPUs (AMD EPYC, Intel Xeon).", "sketches of the reaction's routes from a model of springs: 2 s on 2 vCPUs (AMD EPYC).", "searches for saddles and their ends with a learned potential, and not DFT (281 atoms): 42 s on one shared H100.", "r²SCAN single point in our DFT code, 3 runs (281 atoms): 67 to 98 s each on 16 vCPUs (AMD EPYC, Intel Xeon, Intel Xeon 6975P-C).", "r²SCAN relaxation of a reaction's end in our DFT code, 7 runs (279 to 281 atoms): 96 to 770 s each on 16 vCPUs (AMD EPYC, AMD EPYC 9755, Intel Xeon, Intel Xeon 6975P-C).", "search of the reaction's routes with the learned potential PET-MAD (281 atoms): 1,102 s on 16 vCPUs (AMD EPYC).", "r²SCAN elastic band in our DFT code, 2 runs (281 atoms): 2,111 to 2,294 s each on 16 vCPUs (Intel Xeon).", "HSE06 relaxation in our DFT code (280 atoms): 280 s on 16 vCPUs (AMD EPYC).", "HSE06 single point with a search for lower states in our DFT code (280 atoms): 37 s on one H200.", "HSE06 relaxation of a reaction's end in our DFT code, 2 runs (281 atoms): 663 to 2,736 s each on 16 vCPUs (AMD EPYC 9755, Intel Xeon).", "HSE06 elastic band in our DFT code (281 atoms): 7,955 s on 32 vCPUs (AMD EPYC 9755).", "HSE06 single point with a search for lower states in our DFT code, 4 runs (279 to 281 atoms): 30 to 35 s each on one H100.", "HSE06 relaxation of a reaction's end in our DFT code (279 atoms): 19 s on one H100.", "HISS single point with a search for lower states in our DFT code, 4 runs (279 to 281 atoms): 44 to 46 s each on one H100.", "HISS single point with a search for lower states in our DFT code (280 atoms): 70 s on one H200.", "RPBE single point with a search for lower states in our DFT code, 5 runs (279 to 281 atoms): 83 to 180 s each on 16 vCPUs (AMD EPYC, Intel Xeon).", "r²SCAN+rVV10 single point with a search for lower states in our DFT code, 5 runs (279 to 281 atoms): 80 to 321 s each on 16 vCPUs (AMD EPYC, Intel Xeon).", "LC-ωPBE single point with a search for lower states in our DFT code, 5 runs (279 to 281 atoms): 61 to 71 s each on one H100.", "r²SCAN displacements of hydrogen in our DFT code, 3 runs (281 atoms): 638 to 1,023 s each on 16 vCPUs (Intel Xeon)."]}